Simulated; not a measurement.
{"formula": "CuNi4S8", "space_group": "F-43m", "property": "band gap", "method": {"name": "HSE06, without phonons or spin–orbit coupling", "program": "dft", "known_error": "In our tests HSE06 and r²SCAN disagreed on which magnets are half-metals, as on Co₂MnSi and Co₂FeSi, and we have no test of one spin's gap against measurement."}, "notes": ["HSE06 exaggerates a metal's splitting of the spins, and can make a half-metal of one that really has no such gap, or no moments.", "The calculation keeps the crystal's symmetry, so it could miss a gap that needs orbitals or charges to order, or atoms to pair."], "caution": "Some of these results are doubtful; see the notes after them.", "values": {"band_gap_eV": 0.0, "gap_of_one_spin_eV": 1.09, "sizes_of_the_largest_moments_within_atomic_spheres_μB": {"Ni": 0.61, "S": 0.16}}, "structure": {"cell": {"a": 9.47}, "sites": [["Cu", "4a", 0, 0, 0], ["Ni", "16e", 0.3774, 0.3774, 0.3774], ["S", "16e", 0.1364, 0.1364, 0.1364], ["S", "16e", 0.6138, 0.6138, 0.6138]], "relaxed_in": "r²SCAN", "starting_structure": "a calculated one from the Alexandria database"}, "ground_state": {"method": "r²SCAN", "program": "dft", "energy_above_hull_meV_per_atom": 52, "band_gap_eV": 0.0, "magnetic_order": "ferromagnetic", "kind_of_order_is_decided_in_this_method": false}, "notes_on_the_results": {"notes": ["It is a half-metal in HSE06: the minority spin has a gap of 1.09 eV, with the Fermi level about 0.4 eV above the gap's lower edge.", "In r²SCAN it isn't a half-metal.", "HSE06's run for the gap ends with other moments than the ground state's: the net moment per formula unit goes from 0.57 to 1.00 μB and the moment on one Ni goes from 0.14 to 0.61 μB.", "The remaining notes are on the crystal's structure and ground state.", "The magnetic order is undecided, since the lowest states are too close to rank with confidence. DFT often gives a metal weak moments that the real one lacks, so this one's may not be real."]}, "run_times": {"this_property": ["HSE06 single point with band energies (13 atoms, 4×4×4 k-mesh, bands at 3 k-points, spin-polarised): 79 s on 16 vCPUs (AMD EPYC).", "PBEsol+U single point (13 atoms, 16 k-points, spin-polarised): 7 s on 4 vCPUs (AMD EPYC).", "HSE06 single point (13 atoms, 4×4×4 k-mesh, spin-polarised): 67 s on 16 vCPUs (AMD EPYC).", "Together these used 39 vCPU-minutes."]}}